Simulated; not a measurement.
{"formula": "MgZn2S3", "space_group": "Cmc2_1", "property": "band gap under pressure", "method": {"name": "r²SCAN, from cells of slightly less and more volume with the shape and atoms relaxed, at 0 K", "program": "dft", "known_error": "In our tests of r²SCAN on nine mostly stiff crystals without moments, the gap's dE/d ln V was on average 1.0 eV from the measured one and its dE/dP 7 meV per GPa, though a soft crystal's error per GPa can be many times that."}, "notes": ["The remaining notes are on the crystal's structure and ground state.", "The gap in r²SCAN is typically 20 to 30% too narrow, by our tests."], "values": {"gap_slope_with_pressure_meV_per_GPa": 69.0, "gap_slope_with_log_volume_eV": -4.93, "least_direct_gap_slope_with_log_volume_eV": -4.93, "hydrostatic_bulk_modulus_GPa": 71.4}, "structure": {"cell": {"a": 11.644, "b": 6.723, "c": 6.317}, "sites": [["Mg", "4a", 0, 0.1704, 0], ["Zn", "8b", 0.1686, 0.3349, 0.4986], ["S", "4a", 0, 0.1779, 0.6125], ["S", "8b", 0.1726, 0.3394, 0.1278]], "relaxed_in": "r²SCAN", "starting_structure": "a calculated one from the Alexandria database"}, "ground_state": {"method": "r²SCAN", "program": "dft", "energy_above_hull_meV_per_atom": 17, "band_gap_eV": 3.25, "magnetic_order": "none"}, "notes_on_the_results": {"notes": ["With 2% less and more volume (steps of 0.02 in ln V), and the shape and atoms relaxed, the pressure changes by +1.49 and −1.37 GPa, which is a bulk modulus of 71.4 GPa. Each 1% of volume changes a by 0.35%, b by 0.33% and c by 0.32%.", "The r²SCAN gap changes by +99 meV when squeezed and by −98 meV when stretched, so dE/d ln V is −4.93 eV and dE/dP is 69.0 meV per GPa.", "The gap stays direct, so the least direct gap has nearly the same slope."]}, "run_times": {"this_property": ["r²SCAN relaxation in a fixed cell, 6 runs (12 atoms, 144 k-points): from 8 s (1 step) to 18 s (4 steps) on 16 vCPUs (AMD EPYC), summing to 80 s.", "r²SCAN single point with band energies, 3 runs (12 atoms, 36 k-points): from 16 s (bands at 39 k-points) to 18 s (bands at 35 k-points) on 4 vCPUs (AMD EPYC), summing to 52 s.", "Together these used 25 vCPU-minutes."]}}